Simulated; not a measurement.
{"formula": "CuInZrSe2S", "space_group": "Cmcm", "property": "band gap", "method": {"name": "HSE06, without phonons or spin–orbit coupling, but for the values that name the coupling", "program": "dft", "known_error": "In our tests on nine compounds of Cu with an early transition metal, HSE06 was usually too wide, by 0.3 eV on average, and in two such oxides of Ag it was within 0.25."}, "structure": {"cell": {"a": 3.806, "b": 14.279, "c": 9.879}, "sites": [["Cu", "4c", 0, 0.4661, 0.25], ["In", "4c", 0, 0.7334, 0.25], ["Zr", "4a", 0, 0, 0], ["Se", "8f", 0, 0.3688, 0.0506], ["S", "4c", 0, 0.0593, 0.25]], "relaxed_in": "r²SCAN", "starting_structure": "a calculated one from the Open Quantum Materials Database"}, "values": {"band_gap_eV": 0.79, "gap_type": "direct", "valence_top_at": "Γ", "conduction_bottom_at": "Γ", "least_direct_gap_eV": 0.79, "band_gap_with_spin_orbit_eV": 0.78}, "ground_state": {"method": "r²SCAN", "program": "dft", "energy_above_hull_meV_per_atom": 48, "band_gap_eV": 0.42, "magnetic_order": "none"}, "notes_on_the_results": {"notes": ["The gap with spin–orbit coupling is HSE06's, less the 0.01 eV that the coupling takes from the gap in r²SCAN on this structure."]}, "run_times": {"this_property": ["HSE06 single point with band energies (12 atoms, 81 k-points, bands at 5 k-points): 48 s on 16 vCPUs (AMD EPYC).", "HSE06 single point (12 atoms, 81 k-points): 2.4 min on 16 vCPUs (AMD EPYC).", "r²SCAN+SOC single point with band energies (12 atoms, 81 k-points, with a search for the band edges over many further k-points): 17 s on 16 vCPUs (AMD EPYC).", "Together these used 55 vCPU-minutes.", "Of these, the runs added for a study of the band edges with spin–orbit coupling (methods run: r²SCAN+SOC) used 4.5 vCPU-minutes.", "A calculation may also rest on runs that weren't added for it."]}}